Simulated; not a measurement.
{"formula": "SrCl2·6H2O", "space_group": "P321", "property": "Pockels effect", "method": {"name": "r²SCAN perturbation theory for χ⁽²⁾, the Raman tensors and the Born charges, and r²SCAN+rVV10 finite displacements for the vibrations at Γ, in a clamped cell at 0 K and at low optical frequency", "program": "The DFT code, with our own scripts for combining those by Veithen, Gonze and Ghosez's formula", "known_error": "In our tests on ten bulk crystals with gaps over 1.5 eV in r²SCAN, a main entry was typically 16% from the measured one and 0.6 to 1.3 times it, but three or four times off against films of AlN and GaN, and other entries were rougher."}, "notes": ["r is in Voigt's notation, with x along a and z along c. Symmetry gives the entries that aren't listed, and all change sign in the inverted crystal.", "Each largest value is over all polarisations of the light and directions of the field. The field's sense, which isn't given, is the one that makes r positive, and its parts' signs follow that.", "A field E changes the refractive index n by −n³rE/2.", "The groups that contain hydrogen are held in one orientation here. In a real crystal such groups often turn or are disordered, which can average their share of the effect away.", "A direction in square brackets is a lattice vector's.", "The remaining notes are on the crystal's structure and ground state.", "The gap in r²SCAN+rVV10 is typically 20 to 30% too narrow, by our tests."], "structure": {"cell": {"a": 7.886, "c": 4.013}, "sites": [["Sr", "1a", 0, 0, 0], ["O", "3e", 0.3245, 0, 0], ["O", "3f", 0.7768, 0, 0.5], ["H", "6g", 0.0981, 0.4472, 0.0998], ["H", "6g", 0.1129, 0.7576, 0.5185], ["Cl", "2d", "1/3", "2/3", 0.4273]], "relaxed_in": "r²SCAN+rVV10", "starting_structure": "a measured one from the Crystallography Open Database"}, "values": {"largest_r_pm_per_V": 1.18, "largest_n3r_pm_per_V": 4.37, "largest_n3r_over_the_permittivity_along_the_field_pm_per_V": 0.84, "of_the_largest_r": {"light_polarised": "at θ = 60° from z and φ = −30° from x", "field": "along [110]", "electrons_part_pm_per_V": 0.13, "ions_part_pm_per_V": 1.06, "clamped_permittivity_along_the_field": 5.21, "vibrations_that_give_most": [{"frequency_cm-1": 201, "part_pm_per_V": -0.63, "kinetic_energy": "74% on O and 16% on Cl"}, {"frequency_cm-1": 98, "part_pm_per_V": 0.62, "kinetic_energy": "49% on O, 30% on Cl and 17% on Sr"}, {"frequency_cm-1": 125, "part_pm_per_V": 0.61, "kinetic_energy": "37% on Cl, 34% on O and 25% on Sr"}]}, "r_pm_per_V": {"r11": -0.8, "r41": 0.67}, "electrons_parts_pm_per_V": {"r11": -0.17, "r41": 0.0}, "ions_parts_pm_per_V": {"r11": -0.63, "r41": 0.67}, "refractive_indices_for_light_polarised": {"across c": 1.557, "along c": 1.507}}, "measured": ["The measured refractive index is 1.487, for light polarised along c, by oil immersion, on grains (Swanson et al., NBS Circular 539, 1955).", "The measured refractive index is 1.536, for light polarised in the basal plane, by oil immersion, on grains (Swanson et al., NBS Circular 539, 1955).", "An index that is measured with visible or near-infrared light lies above its long-wavelength limit, and the more so the nearer the light is to the gap.", "Measured: refractive index 1.536 (at 589 nm, in the basal plane, 298 K).", "Measured: refractive index 1.4856 (trigonal, at 589 nm, along c).", "Measured: refractive index 1.487 (trigonal, at 589 nm, along c).", "Measured: refractive index 1.4857 (at 589 nm, along c)."], "ground_state": {"method": "r²SCAN+rVV10", "program": "dft", "energy_above_hull_meV_per_atom": 0, "magnetic_order": "none"}, "notes_on_the_results": {"notes": ["The electrons' response keeps r²SCAN's own gap, which is about 5.6 eV on its k-mesh, though a mesh can miss the band edges. The cell is clamped, as above its acoustic resonances, so the part that a piezoelectric strain adds is left out.", "An assumed error of 0.06 eV/Å² in the force constants could change the largest r by about 0.24 pm/V.", "The product n³r is largest for about the same light and field as r.", "The ratio of n³r to the clamped permittivity along the field is largest for about the same light and field as r."]}, "run_times": {"this_property": ["r²SCAN DFPT Raman tensors and χ⁽²⁾ with their ground state (21 atoms, 16 k-points, 54-point k-mesh for the density and further k-points of its own for the field's response): 30 s on 16 vCPUs (AMD EPYC).", "r²SCAN+rVV10 finite-difference Γ-point phonons with their ground state (21 atoms, 45 k-points): 60 s on 16 vCPUs (AMD EPYC).", "r²SCAN DFPT permittivity and Born charges with their ground state (21 atoms, 45 k-points, further k-points of its own for the field's response): 10 s on 16 vCPUs (AMD EPYC).", "Together these used 27 vCPU-minutes."]}}